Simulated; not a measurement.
{"formula": "Ca3Y5Se8", "space_group": "R-3m", "property": "Bader charges", "method": {"name": "r²SCAN, with Bader's analysis of the density", "program": "our DFT code", "known_error": "In our tests on over 100 crystals, our DFT code's and VASP's mean charges of an element differed by 0.01 e in the median, and by about 0.3 e at most, in perchlorates, where our DFT code's match a calculation with all the electrons."}, "notes": ["A Bader charge is not an oxidation state: in a salt it's usually smaller, and in an alloy it also counts how the atoms share the space.", "Our own script averages the atoms' charges, and gives any maximum of the density on a bond between two like atoms of a non-metal or metalloid to those atoms.", "Electrons between the atoms, as in an electride, count as an atom's unless the density has a maximum there."], "structure": {"cell": {"a": 8.192, "c": 20.218}, "sites": [["Ca", "9d", 0.5, 0, 0.5], ["Y", "3a", 0, 0, 0], ["Y", "3b", 0, 0, 0.5], ["Y", "9e", 0.5, 0, 0], ["Se", "6c", 0, 0, 0.2512], ["Se", "18h", 0.1662, 0.8338, 0.5838]], "relaxed_in": "r²SCAN", "starting_structure": "a calculated one from the Alexandria database"}, "values": {"mean_charges_e": {"Ca": 1.42, "Y": 1.73, "Se": -1.62}, "mean_basin_volumes_Å3": {"Ca": 13.5, "Y": 16.4, "Se": 33.7}}, "ground_state": {"method": "r²SCAN", "program": "our DFT code", "energy_above_hull_meV_per_atom": 17, "magnetic_order": "none"}, "run_times": {"this_property": ["Our DFT code, r²SCAN single point with Bader charges (16 atoms, 6×6×6 k-mesh): 16 s on 16 vCPUs (AMD EPYC)."]}}